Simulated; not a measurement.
{"formula": "Sr2YCu2CoO7", "space_group": "Ima2", "property": "infrared spectrum", "method": {"name": "r²SCAN+U (U = 2.3 eV on Co), from the harmonic vibrations at Γ and the Born charges, with those charges from Berry phases, and with the electronic permittivity in HSE06", "program": "dft", "known_error": "In our tests of r²SCAN on 200 measured infrared and Raman lines of 41 crystals, half of the frequencies were within 1.6% and nine in ten within 7%, soft ones worst, but no intensity was compared with a measurement; none of those tests was on a magnet."}, "notes": ["In our tests HSE06's electronic permittivity was 5% below the measured one in MnO, and 7 to 25% below PBEsol+U's in four oxides.", "By symmetry, the optical modes are 18A2, seen in Raman spectra alone; and 19A1 + 18B1 + 20B2, seen in both Raman and infrared spectra.", "Only a few kinds of bond are examined in naming a mode's motion, so it may also stretch others.", "The lines are at their harmonic, transverse frequencies. Stability away from Γ wasn't calculated. Intensities are areas, averaged over directions and for a mole of the formula as it's written. A relative one has the largest as 100, and is null where symmetry forbids the line. Brackets give the direction of the field that is absorbed. Only the main shares of the kinetic energy are given.", "The remaining notes are on the crystal's structure and ground state.", "r²SCAN binds monovalent Cu in oxides too weakly against divalent Cu and the metal, by about 0.1 eV for each Cu atom in our test against measurement. So it makes Cu₂O unstable against CuO and Cu, though the real one is stable.", "r²SCAN+U can choose the wrong magnetic order, or give one to a crystal that really has none."], "caution": "Some of these results are doubtful; see the notes after them.", "values": {"infrared_active_lines": 57, "strongest_line_cm-1": 613, "its_intensity_km_per_mol": 959, "total_intensity_km_per_mol": 8567, "highest_polar_longitudinal_frequency_cm-1": 717, "lines": [{"frequency_cm-1": 76, "symmetry": "B1 (∥ a)", "relative_intensity": 0, "raman_active": true, "kinetic_energy": "Sr 81%"}, {"frequency_cm-1": 80, "symmetry": "A2", "relative_intensity": null, "raman_active": true, "kinetic_energy": "Sr 76%"}, {"frequency_cm-1": 82, "symmetry": "A1 (∥ c)", "relative_intensity": 2, "raman_active": true, "kinetic_energy": "O 64%, Y 18%"}, {"frequency_cm-1": 84, "symmetry": "B2 (∥ b)", "relative_intensity": 0, "raman_active": true, "kinetic_energy": "Y 31%, Sr 23%, O 17%"}, {"frequency_cm-1": 85, "symmetry": "A1 (∥ c)", "relative_intensity": 0, "raman_active": true, "kinetic_energy": "O 55%"}, {"frequency_cm-1": 108, "symmetry": "A1 (∥ c)", "relative_intensity": 8, "raman_active": true, "kinetic_energy": "Sr 53%, Co 21%, O 19%"}, {"frequency_cm-1": 116, "symmetry": "B2 (∥ b)", "relative_intensity": 2, "raman_active": true, "kinetic_energy": "Sr 61%, Y 20%"}, {"frequency_cm-1": 122, "symmetry": "B1 (∥ a)", "relative_intensity": 0, "raman_active": true, "kinetic_energy": "Cu 49%, Sr 27%"}, {"frequency_cm-1": 122, "symmetry": "A2", "relative_intensity": null, "raman_active": true, "kinetic_energy": "Sr 90%"}, {"frequency_cm-1": 123, "symmetry": "B2 (∥ b)", "relative_intensity": 0, "raman_active": true, "kinetic_energy": "Sr 87%"}, {"frequency_cm-1": 123, "symmetry": "A1 (∥ c)", "relative_intensity": 9, "raman_active": true, "kinetic_energy": "Sr 52%, Co 24%, O 21%"}, {"frequency_cm-1": 127, "symmetry": "A2", "relative_intensity": null, "raman_active": true, "kinetic_energy": "Sr 86%"}, {"frequency_cm-1": 134, "symmetry": "A1 (∥ c)", "relative_intensity": 0, "raman_active": true, "kinetic_energy": "Cu 96%"}, {"frequency_cm-1": 140, "symmetry": "B1 (∥ a)", "relative_intensity": 0, "raman_active": true, "kinetic_energy": "Sr 77%"}, {"frequency_cm-1": 142, "symmetry": "A2", "relative_intensity": null, "raman_active": true, "kinetic_energy": "Cu 76%"}, {"frequency_cm-1": 142, "symmetry": "B2 (∥ b)", "relative_intensity": 2, "raman_active": true, "kinetic_energy": "Cu 28%, Co 28%, O 23%"}, {"frequency_cm-1": 143, "symmetry": "B1 (∥ a)", "relative_intensity": 0, "raman_active": true, "kinetic_energy": "Cu 44%, Sr 36%, O 19%"}, {"frequency_cm-1": 145, "symmetry": "A2", "relative_intensity": null, "raman_active": true, "kinetic_energy": "Cu 60%, O 21%, Sr 18%"}, {"frequency_cm-1": 154, "symmetry": "B2 (∥ b)", "relative_intensity": 5, "raman_active": true, "kinetic_energy": "Cu 61%"}, {"frequency_cm-1": 155, "symmetry": "A1 (∥ c)", "relative_intensity": 1, "raman_active": true, "kinetic_energy": "Sr 59%, O 25%, Co 15%"}, {"frequency_cm-1": 160, "symmetry": "B2 (∥ b)", "relative_intensity": 12, "raman_active": true, "kinetic_energy": "O 32%, Y 31%"}, {"frequency_cm-1": 164, "symmetry": "A2", "relative_intensity": null, "raman_active": true, "kinetic_energy": "O 46%, Co 30%, Cu 17%"}, {"frequency_cm-1": 169, "symmetry": "A2", "relative_intensity": null, "raman_active": true, "kinetic_energy": "Y 70%, O 17%"}, {"frequency_cm-1": 170, "symmetry": "B1 (∥ a)", "relative_intensity": 3, "raman_active": true, "kinetic_energy": "Y 84%"}, {"frequency_cm-1": 174, "symmetry": "B2 (∥ b)", "relative_intensity": 14, "raman_active": true, "kinetic_energy": "Y 40%, Cu 29%, O 17%"}, {"frequency_cm-1": 180, "symmetry": "A1 (∥ c)", "relative_intensity": 30, "raman_active": true, "kinetic_energy": "Y 49%, Cu 34%"}, {"frequency_cm-1": 182, "symmetry": "B1 (∥ a)", "relative_intensity": 39, "raman_active": true, "kinetic_energy": "O 67%"}, {"frequency_cm-1": 190, "symmetry": "B2 (∥ b)", "relative_intensity": 10, "raman_active": true, "kinetic_energy": "Y 46%, Sr 39%"}, {"frequency_cm-1": 191, "symmetry": "A2", "relative_intensity": null, "raman_active": true, "kinetic_energy": "O 83%"}, {"frequency_cm-1": 192, "symmetry": "B1 (∥ a)", "relative_intensity": 0, "raman_active": true, "kinetic_energy": "O 90%"}, {"frequency_cm-1": 200, "symmetry": "A1 (∥ c)", "relative_intensity": 0, "raman_active": true, "kinetic_energy": "Sr 77%"}, {"frequency_cm-1": 206, "symmetry": "B1 (∥ a)", "relative_intensity": 3, "raman_active": true, "kinetic_energy": "O 39%, Y 31%, Cu 20%"}, {"frequency_cm-1": 217, "symmetry": "B1 (∥ a)", "relative_intensity": 42, "raman_active": true, "kinetic_energy": "O 58%, Sr 20%"}, {"frequency_cm-1": 225, "symmetry": "B2 (∥ b)", "relative_intensity": 0, "raman_active": true, "kinetic_energy": "O 83%"}, {"frequency_cm-1": 230, "symmetry": "A2", "relative_intensity": null, "raman_active": true, "kinetic_energy": "O 83%"}, {"frequency_cm-1": 230, "symmetry": "A1 (∥ c)", "relative_intensity": 0, "raman_active": true, "kinetic_energy": "O 89%"}, {"frequency_cm-1": 240, "symmetry": "A1 (∥ c)", "relative_intensity": 21, "raman_active": true, "kinetic_energy": "O 76%, Co 22%"}, {"frequency_cm-1": 243, "symmetry": "B1 (∥ a)", "relative_intensity": 3, "raman_active": true, "kinetic_energy": "O 84%"}, {"frequency_cm-1": 249, "symmetry": "A2", "relative_intensity": null, "raman_active": true, "kinetic_energy": "O 69%, Co 28%"}, {"frequency_cm-1": 259, "symmetry": "B2 (∥ b)", "relative_intensity": 25, "raman_active": true, "kinetic_energy": "O 82%, Co 17%"}, {"frequency_cm-1": 299, "symmetry": "B2 (∥ b)", "relative_intensity": 0, "raman_active": true, "kinetic_energy": "O 51%, Cu 26%, Co 21%"}, {"frequency_cm-1": 299, "symmetry": "A1 (∥ c)", "relative_intensity": 0, "raman_active": true, "kinetic_energy": "O 54%, Co 23%, Cu 22%"}, {"frequency_cm-1": 309, "symmetry": "B1 (∥ a)", "relative_intensity": 14, "raman_active": true, "kinetic_energy": "O 84%"}, {"frequency_cm-1": 310, "symmetry": "A2", "relative_intensity": null, "raman_active": true, "kinetic_energy": "O 81%"}, {"frequency_cm-1": 313, "symmetry": "A1 (∥ c)", "relative_intensity": 0, "raman_active": true, "kinetic_energy": "Cu 76%"}, {"frequency_cm-1": 313, "symmetry": "B2 (∥ b)", "relative_intensity": 0, "raman_active": true, "kinetic_energy": "Cu 72%, O 18%"}, {"frequency_cm-1": 327, "symmetry": "B1 (∥ a)", "relative_intensity": 64, "raman_active": true, "kinetic_energy": "Cu 39%, O 26%, Y 24%"}, {"frequency_cm-1": 330, "symmetry": "B2 (∥ b)", "relative_intensity": 2, "raman_active": true, "kinetic_energy": "O 99%"}, {"frequency_cm-1": 331, "symmetry": "A2", "relative_intensity": null, "raman_active": true, "kinetic_energy": "Cu 72%, O 19%"}, {"frequency_cm-1": 335, "symmetry": "B1 (∥ a)", "relative_intensity": 46, "raman_active": true, "kinetic_energy": "O 44%, Cu 37%"}, {"frequency_cm-1": 341, "symmetry": "A1 (∥ c)", "relative_intensity": 73, "raman_active": true, "kinetic_energy": "O 83%, Cu 16%"}, {"frequency_cm-1": 349, "symmetry": "A1 (∥ c)", "relative_intensity": 17, "raman_active": true, "kinetic_energy": "O 81%, Co 19%"}, {"frequency_cm-1": 349, "symmetry": "B2 (∥ b)", "relative_intensity": 75, "raman_active": true, "kinetic_energy": "O 83%, Cu 16%"}, {"frequency_cm-1": 370, "symmetry": "B1 (∥ a)", "relative_intensity": 1, "raman_active": true, "kinetic_energy": "O 88%"}, {"frequency_cm-1": 376, "symmetry": "A2", "relative_intensity": null, "raman_active": true, "kinetic_energy": "O 87%"}, {"frequency_cm-1": 398, "symmetry": "B2 (∥ b)", "relative_intensity": 22, "raman_active": true, "kinetic_energy": "O 70%, Co 30%", "motion": "stretches Co–O"}, {"frequency_cm-1": 414, "symmetry": "A2", "relative_intensity": null, "raman_active": true, "kinetic_energy": "O 97%"}, {"frequency_cm-1": 432, "symmetry": "A1 (∥ c)", "relative_intensity": 0, "raman_active": true, "kinetic_energy": "O 97%"}, {"frequency_cm-1": 439, "symmetry": "B2 (∥ b)", "relative_intensity": 0, "raman_active": true, "kinetic_energy": "O 99%"}, {"frequency_cm-1": 452, "symmetry": "B1 (∥ a)", "relative_intensity": 0, "raman_active": true, "kinetic_energy": "O 95%"}, {"frequency_cm-1": 460, "symmetry": "A1 (∥ c)", "relative_intensity": 0, "raman_active": true, "kinetic_energy": "O 100%", "motion": "stretches Cu–O"}, {"frequency_cm-1": 465, "symmetry": "B1 (∥ a)", "relative_intensity": 0, "raman_active": true, "kinetic_energy": "O 100%", "motion": "stretches Cu–O"}, {"frequency_cm-1": 490, "symmetry": "B2 (∥ b)", "relative_intensity": 30, "raman_active": true, "kinetic_energy": "O 92%", "motion": "stretches Co–O"}, {"frequency_cm-1": 515, "symmetry": "A2", "relative_intensity": null, "raman_active": true, "kinetic_energy": "O 100%"}, {"frequency_cm-1": 541, "symmetry": "A1 (∥ c)", "relative_intensity": 25, "raman_active": true, "kinetic_energy": "O 89%", "motion": "stretches Co–O"}, {"frequency_cm-1": 574, "symmetry": "A2", "relative_intensity": null, "raman_active": true, "kinetic_energy": "O 77%, Co 22%", "motion": "stretches Co–O"}, {"frequency_cm-1": 608, "symmetry": "B1 (∥ a)", "relative_intensity": 0, "raman_active": true, "kinetic_energy": "O 87%", "motion": "stretches Cu–O"}, {"frequency_cm-1": 609, "symmetry": "B2 (∥ b)", "relative_intensity": 30, "raman_active": true, "kinetic_energy": "O 96%", "motion": "stretches Cu–O"}, {"frequency_cm-1": 613, "symmetry": "A2", "relative_intensity": null, "raman_active": true, "kinetic_energy": "O 87%", "motion": "stretches Cu–O"}, {"frequency_cm-1": 613, "symmetry": "A1 (∥ c)", "relative_intensity": 100, "raman_active": true, "kinetic_energy": "O 87%", "motion": "stretches Cu–O"}, {"frequency_cm-1": 621, "symmetry": "B2 (∥ b)", "relative_intensity": 64, "raman_active": true, "kinetic_energy": "O 91%", "motion": "stretches Cu–O"}, {"frequency_cm-1": 634, "symmetry": "A1 (∥ c)", "relative_intensity": 0, "raman_active": true, "kinetic_energy": "O 97%", "motion": "stretches Co–O"}, {"frequency_cm-1": 639, "symmetry": "A2", "relative_intensity": null, "raman_active": true, "kinetic_energy": "O 96%", "motion": "stretches Cu–O"}, {"frequency_cm-1": 639, "symmetry": "B2 (∥ b)", "relative_intensity": 2, "raman_active": true, "kinetic_energy": "O 100%", "motion": "stretches Co–O and Cu–O"}, {"frequency_cm-1": 650, "symmetry": "B1 (∥ a)", "relative_intensity": 93, "raman_active": true, "kinetic_energy": "O 73%, Co 26%", "motion": "stretches Co–O"}]}, "structure": {"cell": {"a": 22.829, "b": 5.439, "c": 5.384}, "sites": [["Sr", "8c", 0.1514, 0.0094, 0], ["Y", "4a", 0, 0, 0.0011], ["Cu", "8c", 0.0716, 0.5001, 0.0016], ["Co", "4b", 0.25, 0.5609, 0.9625], ["O", "4b", 0.25, 0.6146, 0.6078], ["O", "8c", 0.062, 0.2466, 0.2484], ["O", "8c", 0.0647, 0.7475, 0.2543], ["O", "8c", 0.1745, 0.0335, 0.516]], "relaxed_in": "r²SCAN+U (U = 2.3 eV on Co)", "starting_structure": "a calculated one from the Materials Project"}, "ground_state": {"method": "r²SCAN+U", "program": "dft", "energy_above_hull_meV_per_atom": 9, "magnetic_order": "antiferromagnetic"}, "notes_on_the_results": {"notes": ["The second strongest line, at 650 cm⁻¹, is 93% as strong as the strongest, so a small error could make them change places.", "The Born charges, as means over directions and each element's atoms, are 2.56 for Sr, 3.96 for Y, 1.95 for Cu, 2.62 for Co and −2.23 for O. A line's dipole needn't follow from the mean Born charges, since their principal values run from 1.13 to 2.40 for Cu, from 1.94 to 3.69 for Co and from −3.48 to −1.59 for O.", "The remaining notes are on the crystal's structure and ground state.", "The crystal has moments on Cu, which has no U, and in our tests on such compounds the gap in r²SCAN+U was typically a third of HSE06's."]}, "run_times": {"this_property": ["r²SCAN+U finite-difference Γ-point phonons with their ground state (26 atoms, 64 k-points, spin-polarised): 32 min on 16 vCPUs (Intel Xeon).", "r²SCAN+U single point with Berry-phase polarisation, 42 runs (26 atoms, 7×7×7 k-mesh, spin-polarised): 2.0 to 4.7 min each on 16 vCPUs (AMD EPYC), summing to 2.4 h.", "HSE06 single point (26 atoms, 25 k-points, spin-polarised): 12 min on 16 vCPUs (AMD EPYC).", "HSE06 DFPT permittivity and Born charges with their ground state (26 atoms, 25 k-points, further k-points of its own for the field's response, spin-polarised): 16 min on 32 vCPUs (AMD EPYC).", "Together these used 59 vCPU-hours."]}}